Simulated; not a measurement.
{"formula": "Na2PdC2", "space_group": "P-3m1", "property": "Seebeck coefficient against doping and temperature", "of": {"carriers": "holes"}, "method": {"name": "Boltzmann equation at a constant relaxation time, on HSE06's bands with spin–orbit coupling", "program": "The DFT code and BoltzTraP2 26.3.1", "known_error": "In our tests on 16 doped crystals with gaps under 1 eV in r²SCAN, it missed 66 measured coefficients by 20 μV/K in the median, and nine in ten by under 70. Our tests had bands that were fitted to HSE06's levels at fewer k-points."}, "notes": ["Each mass is that of one parabolic band with as many holes and the same conductivity or Seebeck coefficient.", "The values without an axis are for grains of all orientations side by side.", "While one sign of carrier conducts, the coefficient depends on how the relaxation time changes with energy, and not on its length. The second set of values has scattering in proportion to the density of states, which in doped crystals missed measurements by more, nearly always falling short, and sometimes had the wrong sign.", "Doping only moves the Fermi level in the static crystal's bands, which is crude at 10²¹ per cm³. Phonon drag and polarons are left out, and whether the crystal can be so doped or so heated isn't calculated.", "The remaining notes are on the crystal's structure and ground state.", "In an intermetallic compound, boride, carbide or silicide of a transition metal, the gap in r²SCAN can be too wide as well as too narrow."], "caution": "Some of these results are doubtful; see the notes after them.", "structure": {"cell": {"a": 4.44, "c": 5.245}, "sites": [["Na", "2d", "1/3", "2/3", 0.2812], ["Pd", "1a", 0, 0, 0], ["C", "2c", 0, 0, 0.3799]], "relaxed_in": "r²SCAN", "starting_structure": "a calculated one from the Materials Project"}, "values": {"net_doping_per_cm3": [1e+18, 1e+19, 1e+20, 1e+21], "seebeck_coefficient_microvolt_per_K": {"300 K": [647, 450, 263, 133], "600 K": [787, 589, 393, 214], "900 K": [841, 646, 448, 255]}, "seebeck_coefficient_with_scattering_by_density_of_states_microvolt_per_K": {"300 K": [565, 367, 179, 54], "600 K": [681, 483, 289, 129], "900 K": [712, 565, 370, 194]}, "seebeck_coefficient_by_axis_microvolt_per_K": {"a": {"300 K": [629, 431, 242, 107], "600 K": [752, 554, 359, 184], "900 K": [809, 614, 417, 227]}, "c": {"300 K": [718, 521, 336, 177], "600 K": [846, 648, 449, 251], "900 K": [877, 682, 484, 284]}}, "conductivity_over_relaxation_time_1e18_per_ohm_m_s": {"300 K": [0.021, 0.21, 2.1, 22], "600 K": [0.021, 0.21, 2.2, 22], "900 K": [0.021, 0.21, 2.1, 21]}, "conductivity_over_relaxation_time_by_axis_1e18_per_ohm_m_s": {"a": {"300 K": [0.025, 0.25, 2.4, 21], "600 K": [0.02, 0.2, 2.0, 18], "900 K": [0.017, 0.17, 1.7, 16]}, "c": {"300 K": [0.013, 0.13, 1.4, 24], "600 K": [0.024, 0.24, 2.5, 29], "900 K": [0.029, 0.29, 2.9, 31]}}, "undoped_seebeck_coefficient_microvolt_per_K": {"900 K": -553}, "undoped_seebeck_coefficient_with_scattering_by_density_of_states_microvolt_per_K": {"900 K": -847}, "undoped_seebeck_coefficient_by_axis_microvolt_per_K": {"a": {"900 K": -545}, "c": {"900 K": -561}}, "undoped_conductivity_over_relaxation_time_1e18_per_ohm_m_s": {"900 K": 0.0022}, "undoped_conductivity_over_relaxation_time_by_axis_1e18_per_ohm_m_s": {"a": {"900 K": 0.0017}, "c": {"900 K": 0.0031}}, "undoped_carriers_of_each_sign_per_cm3": {"900 K": 1.8e+16}, "fermi_level_below_the_valence_band_top_eV": {"300 K": [-0.12, -0.06, 0.01, 0.11], "600 K": [-0.31, -0.19, -0.07, 0.07], "900 K": [-0.53, -0.36, -0.17, 0.02]}, "conductivity_mass_in_electron_masses": {"300 K": [1.4, 1.4, 1.4, 1.3], "600 K": [1.3, 1.3, 1.3, 1.3], "900 K": [1.3, 1.3, 1.3, 1.4]}, "seebeck_mass_in_electron_masses": {"300 K": [3.3, 3.3, 3.5, 5.2], "600 K": [4.9, 4.9, 4.9, 5.4], "900 K": [5.0, 5.0, 5.1, 5.1]}, "highest_power_factor_over_relaxation_time_1e10_W_per_m_K2_s": {"300 K": 39, "600 K": 99, "900 K": 140}, "doping_at_that_power_factor_per_cm3": {"300 K": 1e+21, "600 K": 1e+21, "900 K": 1e+21}, "seebeck_coefficient_at_that_power_factor_microvolt_per_K": {"300 K": 133, "600 K": 214, "900 K": 255}, "gap_of_these_bands_eV": 1.49}, "ground_state": {"method": "r²SCAN", "program": "dft", "energy_above_hull_meV_per_atom": 23, "magnetic_order": "none"}, "notes_on_the_results": {"notes": ["HSE06's levels were calculated at every k-point. A rough fit to them, from r²SCAN's bands, served only to choose the first of those k-points.", "The bands have a gap of 1.49 eV, against a gap of 0.93 eV in r²SCAN with spin–orbit coupling.", "Within 0.3 eV of their top, the valence bands have maxima at K (2 valleys), at A (one valley, 0.07 eV lower), at A (one valley, 0.22 eV lower) and at H (2 valleys, 0.29 eV lower). Valleys with a barrier of under 15 meV between them count as one. Where two bands cross, the interpolation can make the crossing look like a valley.", "The sums count the calculated bands' states within 1.2 eV of the band edges, with BoltzTraP2's limit on the Fermi function's argument (fd._FD_XMAX) set to 60. For the second set, our script finds the mean squared velocity at each energy in bins of 0.005 meV, on up to eight randomly shifted k-meshes.", "BoltzTraP2 interpolated the bands from 426 k-points that symmetry leaves distinct, and misses further points near the edges by about 1 meV. As a check, the sums were repeated with those further points in the interpolation, with other random shifts. That changes the given tables of Seebeck coefficients and conductivities by 1% or less, with a coefficient's size taken as at least 86 μV/K and at most 500.", "At 900 K and light doping, the undoped crystal's own electrons and holes shrink the second set's values. Those values then hang on the gap.", "The undoped values hang on the gap, and the coefficient above all on the assumption that electrons and holes have the same relaxation time. At 900 K they hold only for a perfect crystal, since a real one's defects can outnumber so few carriers. At 300 and 600 K so few carriers cross the gap that they aren't given.", "The highest power factor is sought among the dopings of 10¹⁷ to 10²¹ per cm³ that give the coefficient the carriers' own sign, and leave the Fermi level within 0.5 eV of the gap. At 300, 600 and 900 K it is still rising at one of those limits."]}, "run_times": {"this_property": ["r²SCAN+SOC single point with band energies, 4 runs (5 atoms, 5×5×5 k-mesh): from 11 s (bands at 34 k-points) to 22 s (bands at 60 k-points) on 4 vCPUs (Intel Xeon), summing to 62 s.", "r²SCAN+SOC single point with band energies, 2 runs (5 atoms, 5×5×5 k-mesh): 18 s (bands at 255 k-points) and 20 s (bands at 228 k-points) on 16 vCPUs (Intel Xeon).", "Gaussian-process model of a hybrid's correction to the bands, 4 runs: 2 s each on 4 vCPUs (AMD EPYC), summing to 8 s.", "HSE06+SOC single point with band energies, 3 runs (5 atoms, 100 k-points, light settings): from 20 s to 48 s (both of those: bands at 20 k-points) on 16 vCPUs, summing to 91 s.", "HSE06+SOC single point with band energies, 2 runs (5 atoms, 100 k-points, bands at 251 k-points, light settings): 8.3 to 13 min each on 16 vCPUs (Intel Xeon).", "BoltzTraP2, band interpolation and Boltzmann transport, 2 runs (5 atoms, 5 bands): 15 s (466 irreducible k-points) and 19 s (426 irreducible k-points) on 4 vCPUs (AMD EPYC).", "BoltzTraP2, band interpolation and search for valleys (5 atoms, 5 bands, 426 irreducible k-points): 7 s on 4 vCPUs (AMD EPYC).", "Together these used 6.4 vCPU-hours."]}}